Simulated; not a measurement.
{"formula": "CaBi2O4", "space_group": "C2/c", "property": "electric field gradients and quadrupole couplings", "method": {"name": "r²SCAN", "program": "dft", "known_error": "In our tests on 74 crystals, 83 quadrupole couplings of various elements lay typically 10% from the measured ones, and within 25% four times in five, though small ones can be far off."}, "notes": ["The gradients are for atoms at rest. Vzz is the tensor's principal value of largest size. A coupling is the size of eQVzz/h, for the isotope's tabulated quadrupole moment Q (Stone, IAEA, INDC(NDS)-0833, 2021, and for Bi arXiv:2503.19488). A site's number counts its element's sites in the structure's order. The gradients are calculated with harder PAW data than usual, which can change the gradients at elements other than Bi by about a tenth.", "Spin–orbit coupling is left out, which can move the gradients at and beside Bi. In our tests it moved some heavy elements' by next to nothing, and Bi's in Bi₂Se₃ by over half.", "The remaining notes are on the crystal's structure and ground state.", "With spin–orbit coupling a gap in r²SCAN is usually too narrow, so it needn't be nearer the real one than the gap without."], "caution": "Some of these results are doubtful; see the notes after them.", "values": {"sites": {"Ca1": {"Vzz_1e21_V_per_m2": -3.23, "asymmetry": 0.86, "isotope": "43Ca", "quadrupole_coupling_size_MHz": 3.19, "highest_NQR_line_MHz": 0.63}, "Ca2": {"Vzz_1e21_V_per_m2": 3.81, "asymmetry": 0.64, "isotope": "43Ca", "quadrupole_coupling_size_MHz": 3.76, "highest_NQR_line_MHz": 0.77}, "Bi1": {"Vzz_1e21_V_per_m2": -65.1, "asymmetry": 0.66, "Vzz_axis": "at 39° to its shortest bond (to O)", "isotope": "209Bi", "quadrupole_coupling_size_MHz": 664, "highest_NQR_line_MHz": 107}, "Bi2": {"Vzz_1e21_V_per_m2": -63.9, "asymmetry": 0.51, "Vzz_axis": "at 35° to its shortest bond (to O)", "isotope": "209Bi", "quadrupole_coupling_size_MHz": 652, "highest_NQR_line_MHz": 106}, "Bi3": {"Vzz_1e21_V_per_m2": 62.9, "asymmetry": 0.88, "Vzz_axis": "at 86° to its shortest bond (to O)", "isotope": "209Bi", "quadrupole_coupling_size_MHz": 642, "highest_NQR_line_MHz": 99.9}, "Bi4": {"Vzz_1e21_V_per_m2": -60.3, "asymmetry": 0.27, "Vzz_axis": "at 53° to its shortest bond (to O)", "isotope": "209Bi", "quadrupole_coupling_size_MHz": 615, "highest_NQR_line_MHz": 102}, "O1": {"Vzz_1e21_V_per_m2": 7.34, "asymmetry": 0.61, "isotope": "17O", "quadrupole_coupling_size_MHz": 4.55, "highest_NQR_line_MHz": 1.28}, "O2": {"Vzz_1e21_V_per_m2": -5.94, "asymmetry": 0.75, "isotope": "17O", "quadrupole_coupling_size_MHz": 3.67, "highest_NQR_line_MHz": 1.01}, "O3": {"Vzz_1e21_V_per_m2": 7.34, "asymmetry": 0.23, "isotope": "17O", "quadrupole_coupling_size_MHz": 4.54, "highest_NQR_line_MHz": 1.35}, "O4": {"Vzz_1e21_V_per_m2": 7.47, "asymmetry": 0.32, "isotope": "17O", "quadrupole_coupling_size_MHz": 4.63, "highest_NQR_line_MHz": 1.36}, "O5": {"Vzz_1e21_V_per_m2": 7.35, "asymmetry": 0.11, "isotope": "17O", "quadrupole_coupling_size_MHz": 4.55, "highest_NQR_line_MHz": 1.36}, "O6": {"Vzz_1e21_V_per_m2": 7.38, "asymmetry": 0.43, "isotope": "17O", "quadrupole_coupling_size_MHz": 4.57, "highest_NQR_line_MHz": 1.32}, "O7": {"Vzz_1e21_V_per_m2": -5.84, "asymmetry": 0.81, "isotope": "17O", "quadrupole_coupling_size_MHz": 3.62, "highest_NQR_line_MHz": 0.987}, "O8": {"Vzz_1e21_V_per_m2": 9.08, "asymmetry": 0.4, "isotope": "17O", "quadrupole_coupling_size_MHz": 5.62, "highest_NQR_line_MHz": 1.64}}}, "structure": {"cell": {"a": 16.814, "b": 11.64, "c": 12.342, "beta": 125.02}, "sites": [["Ca", "8f", 0.0469, 0.1007, 0.4188], ["Ca", "8f", 0.2066, 0.2129, 0.3365], ["Bi", "8f", 0.0624, 0.4065, 0.4395], ["Bi", "8f", 0.0844, 0.26, 0.9888], ["Bi", "8f", 0.1472, 0.0976, 0.7683], ["Bi", "8f", 0.1911, 0.4618, 0.7844], ["O", "8f", 0.004, 0.1069, 0.9242], ["O", "8f", 0.0597, 0.3657, 0.6054], ["O", "8f", 0.0644, 0.2834, 0.1392], ["O", "8f", 0.1019, 0.062, 0.2844], ["O", "8f", 0.1452, 0.2722, 0.4532], ["O", "8f", 0.1873, 0.0826, 0.6356], ["O", "8f", 0.2002, 0.4899, 0.6216], ["O", "8f", 0.2239, 0.1844, 0.1595]], "relaxed_in": "r²SCAN", "starting_structure": "a calculated one from the Materials Project"}, "ground_state": {"method": "r²SCAN", "program": "dft", "energy_above_hull_meV_per_atom": 0, "magnetic_order": "none"}, "notes_on_the_results": {"notes": ["By Löwdin's projections, Bi1's p orbital along the axis of Vzz holds 0.79 electrons, and the two across it 0.56 each on average; Bi2's p orbital along the axis of Vzz holds 0.78 electrons, and the two across it 0.54 each on average; Bi3's p orbital along the axis of Vzz holds 0.52 electrons, and the two across it 0.66 each on average. These counts move charge from anions to cations, so they compare only between sites with like neighbours, and to about 0.03 electron. In our tests such counts followed large changes of a gradient, but not always those of about 10%.", "Where the asymmetry is near 1, Vzz's sign and axis say little.", "The remaining notes are on the crystal's structure and ground state.", "Learned potentials relaxed some other structures of this formula and put them higher, and DFT didn't calculate them, so one may still be lower.", "The ground state's band edges weren't searched for again with spin–orbit coupling, so its gap with that may be too wide.", "Without spin–orbit coupling, a wide gap in r²SCAN of an oxide of Bi is typically within about 10% of the measured edge of absorption."]}, "run_times": {"this_property": ["r²SCAN single point with electric field gradients (56 atoms, 45 k-points, 800 eV cutoff): 91 s on 16 vCPUs (AMD EPYC).", "r²SCAN single point (56 atoms, 45 k-points): 47 s on 16 vCPUs (AMD EPYC).", "Together these used 37 vCPU-minutes."]}}